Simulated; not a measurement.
{"material": "amorphous In₂Ti₂O₇ on Si", "family": "amorphous insulators on silicon, germanium and other cubic channels", "design": {"channel": "Si", "host": "Ti", "guest": "In", "share": 0.5, "nitrogen": 0}, "what": "one periodic stack of amorphous In₂Ti₂O₇ and Si(001), with two interfaces", "formula": "In22Ti22O93Si88", "method": "A stack is periodic, with two abrupt interfaces on Si(001), and has no native oxide, interlayer, hydrogen or fixed charge. The insulator has just enough extra anions to take the electrons of the faces' cut bonds. The insulator was melted and quenched between the faces by the learned potential PET-MAD, with every mass set to 25 u, under restraints that keep the channel whole, its back bonds free of anions, the anions apart and the film unpolarised. Then r²SCAN relaxed it for up to about eight steps at one k-point, with the channel's inner planes held, and lined up the two sides by the potentials at their atoms. The insulator's edges are medians over 6 cells of the glass alone, which PET-MAD quenched and r²SCAN relaxed. They are from PBE0 with 1/ε∞ of exact exchange, in one snapshot of PET-MAD's zero-point and 300 K vibrations. The channel's edges are HSE06's at r²SCAN's lattice, with the valence edge raised as spin–orbit coupling raises r²SCAN's. The code is our DFT code, but for the channel's lattice and spin–orbit shift and the glass's ε∞, which are VASP's.", "check_against_measurements": {"summary": "This method failed its check, against internal photoemission from one group on 12 channels and photoemission from seven groups on silicon. Between channels, a change in the insulator's conduction edge over the channel's valence edge was 0.68 eV off (root mean square), where 0.5 was allowed and predicting no change gives 0.70. A change of insulator was 0.69 eV off for electrons, against 0.64, and 0.87 for holes, against 0.92. Without silica, both were about twice as far off as predicting no change. Against internal photoemission, the conduction edges of insulators other than silica lay 0.5 eV too low on silicon, on average, and 0.5 eV too high on germanium. Barriers for holes were 0.7 eV too high on average, and Al₂O₃'s and HfO₂'s on silicon 0.9 to 2.3 eV too high. Nine of the alloy channels weren't compared, SiGe among them. The channel's gap, which the barrier for electrons subtracts, is unchecked, as are the density, the permittivity and the bonds.", "properties": {}}, "caveats": ["The potential feels no long-range field, and it sets where the ions near the interface end up, and so the interface's dipole. Melting eight pairs again in r²SCAN moved their mean barriers by up to 0.7 eV, and the standard errors leave that out.", "A stack has a gap if r²SCAN gives it over 0.3 eV at its one k-point. The others are averaged in, and the mean is unsound if they are the majority.", "By our own rule, a cell is partly crystallised if its cations' strongest Bragg peak is over half a perfect crystal's. Glassy ones have 0.15 to 0.4 of it, and some lie between.", "The hybrid's gaps of these glasses can miss those of real films by about 2 eV either way. Silica's is 9.9 eV against a measured 8.9 (Afanas'ev and Stesmans, 2000)."], "against_photoemission": "This very pair wasn't compared. In the check's TiO₂ on Si, the barrier for holes is 1.13 eV above one group's measured value. This design may miss by another amount.", "this_stack": {"electron_barrier_ev": null, "hole_barrier_ev": null, "r2scan_gap_at_one_k_point_ev": 0.022}, "mean_of_all_stacks": {"electron_barrier_ev": null, "hole_barrier_ev": null, "percent_with_a_gap": 40.0}, "partly_crystallised": false, "strongest_bragg_peak_of_the_cations": 0.189, "mean_atom_of_the_channel_faces": {"bonds_to_insulator_anions": 2.125, "bonds_to_insulator_cations": 0.062, "bonds_along_the_face": 0.0, "share_with_under_four_bonds": 0.0}, "largest_force_left_ev_angstrom": 0.141, "quench_ps": 13.8, "structure_from_learned_potential": {"lattice_angstrom": [[10.88, 0.0, 0.0], [0.0, 10.88, 0.0], [0.0, 0.0, 32.609]], "sites_fractional": [["Si", 0.0232, 0.0214, 0.4163], ["Si", 0.2164, 0.2391, 0.4186], ["Si", 0.9907, 0.4634, 0.4187], ["Si", 0.2761, 0.7577, 0.4173], ["Si", 0.4621, 0.9812, 0.4154], ["Si", 0.7704, 0.2708, 0.4211], ["Si", 0.5133, 0.5267, 0.4205], ["Si", 0.7496, 0.6998, 0.4296], ["Si", 0.1205, 0.3685, 0.3712], ["Si", 0.3625, 0.1315, 0.377], ["Si", 0.1275, 0.8699, 0.3774], ["Si", 0.384, 0.6279, 0.3725], ["Si", 0.6219, 0.376, 0.3799], ["Si", 0.8741, 0.1276, 0.3768], ["Si", 0.615, 0.8888, 0.3745], ["Si", 0.8797, 0.6127, 0.3798], ["Si", 0.9952, 0.246, 0.3319], ["Si", 0.2474, 0.9988, 0.3343], ["Si", 0.9973, 0.7469, 0.3364], ["Si", 0.2512, 0.5003, 0.334], ["Si", 0.4988, 0.2504, 0.3363], ["Si", 0.7505, 0.0045, 0.3338], ["Si", 0.5038, 0.7523, 0.3318], ["Si", 0.7484, 0.4975, 0.3357], ["Si", 0.125, 0.125, 0.2919], ["Si", 0.375, 0.375, 0.2919], ["Si", 0.125, 0.625, 0.2919], ["Si", 0.375, 0.875, 0.2919], ["Si", 0.625, 0.125, 0.2919], ["Si", 0.875, 0.375, 0.2919], ["Si", 0.625, 0.625, 0.2919], ["Si", 0.875, 0.875, 0.2919], ["Si", 0.0, 0.0, 0.2502], ["Si", 0.25, 0.25, 0.2502], ["Si", 0.0, 0.5, 0.2502], ["Si", 0.25, 0.75, 0.2502], ["Si", 0.5, 0.0, 0.2502], ["Si", 0.75, 0.25, 0.2502], ["Si", 0.5, 0.5, 0.2502], ["Si", 0.75, 0.75, 0.2502], ["Si", 0.125, 0.375, 0.2085], ["Si", 0.375, 0.125, 0.2085], ["Si", 0.125, 0.875, 0.2085], ["Si", 0.375, 0.625, 0.2085], ["Si", 0.625, 0.375, 0.2085], ["Si", 0.875, 0.125, 0.2085], ["Si", 0.625, 0.875, 0.2085], ["Si", 0.875, 0.625, 0.2085], ["Si", 0.0, 0.25, 0.1668], ["Si", 0.25, 0.0, 0.1668], ["Si", 0.0, 0.75, 0.1668], ["Si", 0.25, 0.5, 0.1668], ["Si", 0.5, 0.25, 0.1668], ["Si", 0.75, 0.0, 0.1668], ["Si", 0.5, 0.75, 0.1668], ["Si", 0.75, 0.5, 0.1668], ["Si", 0.125, 0.125, 0.1251], ["Si", 0.375, 0.375, 0.1251], ["Si", 0.125, 0.625, 0.1251], ["Si", 0.375, 0.875, 0.1251], ["Si", 0.625, 0.125, 0.1251], ["Si", 0.875, 0.375, 0.1251], ["Si", 0.625, 0.625, 0.1251], ["Si", 0.875, 0.875, 0.1251], ["Si", 0.9995, 0.004, 0.0839], ["Si", 0.2506, 0.2448, 0.0829], ["Si", 0.0065, 0.4976, 0.0815], ["Si", 0.2499, 0.7465, 0.0843], ["Si", 0.5025, 0.0029, 0.0825], ["Si", 0.7516, 0.2478, 0.084], ["Si", 0.5026, 0.5001, 0.0846], ["Si", 0.7522, 0.7486, 0.0819], ["Si", 0.1299, 0.3638, 0.0392], ["Si", 0.3779, 0.1273, 0.0395], ["Si", 0.1205, 0.872, 0.0464], ["Si", 0.3701, 0.6145, 0.0436], ["Si", 0.6399, 0.3861, 0.0442], ["Si", 0.8751, 0.126, 0.0412], ["Si", 0.6293, 0.8792, 0.0404], ["Si", 0.8881, 0.6311, 0.0396], ["Si", 0.9856, 0.2564, 0.9972], ["Si", 0.3375, 0.9892, 0.9836], ["Si", 0.9915, 0.7851, 0.9984], ["Si", 0.2714, 0.4726, 0.9984], ["Si", 0.4948, 0.2847, 0.0062], ["Si", 0.7766, 0.985, 0.9974], ["Si", 0.4735, 0.7657, 0.008], ["Si", 0.785, 0.4816, 0.9994], ["O", 0.8944, 0.1485, 0.7262], ["Ti", 0.1981, 0.333, 0.7304], ["O", 0.4841, 0.0028, 0.714], ["O", 0.1341, 0.2164, 0.7701], ["O", 0.6572, 0.2197, 0.6951], ["O", 0.4028, 0.7124, 0.7732], ["O", 0.2534, 0.0199, 0.7407], ["In", 0.003, 0.4358, 0.6494], ["O", 0.8169, 0.7332, 0.4723], ["In", 0.8614, 0.1141, 0.8952], ["O", 0.4751, 0.0094, 0.8165], ["O", 0.6589, 0.5451, 0.8156], ["O", 0.0247, 0.8933, 0.6993], ["O", 0.3676, 0.8724, 0.4299], ["O", 0.2824, 0.2348, 0.941], ["Ti", 0.1781, 0.5776, 0.9047], ["O", 0.0556, 0.7466, 0.9565], ["O", 0.5929, 0.3494, 0.5964], ["O", 0.6576, 0.7953, 0.8058], ["O", 0.843, 0.3383, 0.6361], ["Ti", 0.5327, 0.8591, 0.6884], ["O", 0.9116, 0.2958, 0.8817], ["O", 0.0824, 0.3244, 0.6037], ["In", 0.5832, 0.1736, 0.8289], ["O", 0.1223, 0.1262, 0.4313], ["O", 0.2425, 0.5024, 0.5253], ["Ti", 0.5493, 0.4841, 0.8556], ["O", 0.1606, 0.7234, 0.8715], ["O", 0.4067, 0.2527, 0.8132], ["O", 0.7148, 0.2144, 0.4631], ["O", 0.0481, 0.3996, 0.7126], ["O", 0.0747, 0.4991, 0.4569], ["O", 0.2035, 0.9534, 0.8301], ["O", 0.0094, 0.1888, 0.9537], ["O", 0.1324, 0.5627, 0.6278], ["In", 0.879, 0.4454, 0.917], ["O", 0.902, 0.5882, 0.6761], ["Ti", 0.0359, 0.9443, 0.5853], ["In", 0.9203, 0.5207, 0.7387], ["O", 0.5899, 0.5926, 0.8935], ["In", 0.2923, 0.102, 0.8012], ["O", 0.879, 0.3696, 0.4328], ["O", 0.1536, 0.0525, 0.5774], ["O", 0.8533, 0.8025, 0.6402], ["Ti", 0.6329, 0.0944, 0.4936], ["In", 0.4158, 0.8412, 0.5983], ["O", 0.3984, 0.3914, 0.9867], ["O", 0.017, 0.928, 0.7756], ["Ti", 0.2477, 0.4991, 0.4721], ["O", 0.3699, 0.0896, 0.6432], ["Ti", 0.4285, 0.2673, 0.9243], ["O", 0.474, 0.0036, 0.9625], ["In", 0.0336, 0.2884, 0.8265], ["O", 0.5951, 0.4379, 0.6683], ["Ti", 0.3298, 0.5571, 0.7664], ["O", 0.6294, 0.6124, 0.4363], ["In", 0.5933, 0.6522, 0.7667], ["O", 0.9695, 0.8725, 0.5393], ["O", 0.88, 0.8804, 0.986], ["O", 0.5561, 0.2389, 0.9626], ["Ti", 0.3059, 0.3758, 0.8379], ["O", 0.1137, 0.6861, 0.7007], ["O", 0.3754, 0.2553, 0.7232], ["O", 0.4832, 0.5016, 0.7507], ["O", 0.6576, 0.3482, 0.8501], ["O", 0.3786, 0.5489, 0.6176], ["O", 0.2422, 0.6717, 0.4552], ["In", 0.8232, 0.8674, 0.7848], ["O", 0.6667, 0.1365, 0.6185], ["Ti", 0.0101, 0.7709, 0.6608], ["In", 0.2738, 0.627, 0.6667], ["O", 0.276, 0.4942, 0.7147], ["O", 0.89, 0.3731, 0.9848], ["O", 0.2527, 0.3242, 0.4563], ["Ti", 0.5867, 0.034, 0.9231], ["O", 0.349, 0.8523, 0.0039], ["O", 0.7045, 0.8299, 0.4102], ["In", 0.9111, 0.2346, 0.5673], ["O", 0.6319, 0.7294, 0.7099], ["O", 0.6917, 0.062, 0.8697], ["Ti", 0.7405, 0.1061, 0.7334], ["O", 0.343, 0.6393, 0.9111], ["In", 0.0639, 0.0712, 0.7277], ["O", 0.2278, 0.4172, 0.7855], ["In", 0.9948, 0.7815, 0.8985], ["O", 0.7288, 0.9677, 0.7019], ["Ti", 0.3539, 0.0984, 0.7012], ["O", 0.9124, 0.4103, 0.7976], ["O", 0.422, 0.4955, 0.4572], ["O", 0.7259, 0.029, 0.7839], ["Ti", 0.0695, 0.7745, 0.7471], ["O", 0.7436, 0.047, 0.9518], ["O", 0.5414, 0.1301, 0.536], ["In", 0.486, 0.1778, 0.5929], ["O", 0.6384, 0.6178, 0.6089], ["In", 0.2019, 0.1792, 0.6216], ["O", 0.9159, 0.7075, 0.758], ["O", 0.3339, 0.2905, 0.5936], ["O", 0.4263, 0.3841, 0.8842], ["In", 0.1541, 0.1226, 0.9153], ["O", 0.1734, 0.1939, 0.6874], ["O", 0.5926, 0.8798, 0.6375], ["O", 0.1048, 0.8273, 0.6205], ["In", 0.2314, 0.4518, 0.5844], ["O", 0.5867, 0.8789, 0.9012], ["O", 0.5287, 0.0313, 0.456], ["Ti", 0.5716, 0.8968, 0.841], ["O", 0.1742, 0.6864, 0.7791], ["O", 0.1956, 0.5119, 0.9582], ["O", 0.7336, 0.4831, 0.746], ["In", 0.7632, 0.9791, 0.6392], ["In", 0.55, 0.3474, 0.7256], ["O", 0.2272, 0.9877, 0.9521], ["O", 0.7451, 0.5203, 0.9536], ["O", 0.7438, 0.9756, 0.5081], ["In", 0.7338, 0.6635, 0.6598], ["Ti", 0.5377, 0.4939, 0.6187], ["O", 0.1935, 0.2099, 0.8538], ["O", 0.9504, 0.1125, 0.8295], ["O", 0.4484, 0.7874, 0.8541], ["O", 0.0166, 0.9913, 0.8959], ["O", 0.9217, 0.0412, 0.6104], ["Ti", 0.6908, 0.2889, 0.6432], ["O", 0.4818, 0.1376, 0.8925], ["O", 0.3919, 0.7776, 0.6728], ["O", 0.3995, 0.5193, 0.8249], ["O", 0.9174, 0.8448, 0.8435], ["Ti", 0.8725, 0.8796, 0.4949], ["Ti", 0.4863, 0.7138, 0.9098], ["O", 0.1812, 0.4485, 0.8698], ["O", 0.9922, 0.5836, 0.9008], ["O", 0.9593, 0.96, 0.456], ["Ti", 0.0318, 0.9716, 0.8337], ["In", 0.282, 0.774, 0.8247], ["O", 0.6611, 0.2617, 0.7748], ["Ti", 0.7418, 0.4017, 0.7974], ["O", 0.5263, 0.7243, 0.9642]]}, "structure_after_r2scan": {"lattice_angstrom": [[10.88, 0.0, 0.0], [0.0, 10.88, 0.0], [0.0, 0.0, 32.609]], "sites_fractional": [["Si", 0.0218, 0.021, 0.416], ["Si", 0.2134, 0.2387, 0.418], ["Si", 0.9877, 0.4638, 0.4174], ["Si", 0.2758, 0.7569, 0.4168], ["Si", 0.4597, 0.9809, 0.4145], ["Si", 0.7693, 0.2704, 0.4207], ["Si", 0.5095, 0.5246, 0.4195], ["Si", 0.7456, 0.6957, 0.4282], ["Si", 0.1189, 0.3686, 0.3711], ["Si", 0.3606, 0.1318, 0.377], ["Si", 0.1262, 0.8694, 0.3772], ["Si", 0.3823, 0.6274, 0.3717], ["Si", 0.6197, 0.3741, 0.3794], ["Si", 0.8725, 0.1268, 0.3765], ["Si", 0.6146, 0.8889, 0.3749], ["Si", 0.8777, 0.6125, 0.3788], ["Si", 0.9945, 0.245, 0.3318], ["Si", 0.2467, 0.9982, 0.3342], ["Si", 0.9966, 0.7466, 0.3361], ["Si", 0.2501, 0.4993, 0.3337], ["Si", 0.4977, 0.249, 0.3358], ["Si", 0.7496, 0.0029, 0.3338], ["Si", 0.5044, 0.753, 0.3321], ["Si", 0.7471, 0.4962, 0.3355], ["Si", 0.125, 0.125, 0.2919], ["Si", 0.375, 0.375, 0.2919], ["Si", 0.125, 0.625, 0.2919], ["Si", 0.375, 0.875, 0.2919], ["Si", 0.625, 0.125, 0.2919], ["Si", 0.875, 0.375, 0.2919], ["Si", 0.625, 0.625, 0.2919], ["Si", 0.875, 0.875, 0.2919], ["Si", 0.0, 0.0, 0.2502], ["Si", 0.25, 0.25, 0.2502], ["Si", 0.0, 0.5, 0.2502], ["Si", 0.25, 0.75, 0.2502], ["Si", 0.5, 0.0, 0.2502], ["Si", 0.75, 0.25, 0.2502], ["Si", 0.5, 0.5, 0.2502], ["Si", 0.75, 0.75, 0.2502], ["Si", 0.125, 0.375, 0.2085], ["Si", 0.375, 0.125, 0.2085], ["Si", 0.125, 0.875, 0.2085], ["Si", 0.375, 0.625, 0.2085], ["Si", 0.625, 0.375, 0.2085], ["Si", 0.875, 0.125, 0.2085], ["Si", 0.625, 0.875, 0.2085], ["Si", 0.875, 0.625, 0.2085], ["Si", 0.0, 0.25, 0.1668], ["Si", 0.25, 0.0, 0.1668], ["Si", 0.0, 0.75, 0.1668], ["Si", 0.25, 0.5, 0.1668], ["Si", 0.5, 0.25, 0.1668], ["Si", 0.75, 0.0, 0.1668], ["Si", 0.5, 0.75, 0.1668], ["Si", 0.75, 0.5, 0.1668], ["Si", 0.125, 0.125, 0.1251], ["Si", 0.375, 0.375, 0.1251], ["Si", 0.125, 0.625, 0.1251], ["Si", 0.375, 0.875, 0.1251], ["Si", 0.625, 0.125, 0.1251], ["Si", 0.875, 0.375, 0.1251], ["Si", 0.625, 0.625, 0.1251], ["Si", 0.875, 0.875, 0.1251], ["Si", 0.0002, 0.0034, 0.0839], ["Si", 0.2485, 0.2465, 0.0825], ["Si", 0.0047, 0.4992, 0.081], ["Si", 0.2504, 0.7466, 0.0837], ["Si", 0.502, 0.0038, 0.0827], ["Si", 0.7512, 0.2479, 0.0842], ["Si", 0.5021, 0.5006, 0.0844], ["Si", 0.7528, 0.7488, 0.0818], ["Si", 0.1282, 0.3667, 0.0383], ["Si", 0.377, 0.1286, 0.0397], ["Si", 0.1219, 0.8732, 0.0453], ["Si", 0.3736, 0.6175, 0.0425], ["Si", 0.6378, 0.3844, 0.0441], ["Si", 0.8745, 0.1258, 0.0415], ["Si", 0.6285, 0.8796, 0.041], ["Si", 0.8866, 0.6322, 0.0381], ["Si", 0.9779, 0.2621, 0.9977], ["Si", 0.3335, 0.9953, 0.9837], ["Si", 0.9923, 0.7857, 0.9968], ["Si", 0.2717, 0.4772, 0.9989], ["Si", 0.4936, 0.2829, 0.0059], ["Si", 0.7754, 0.9832, 0.9987], ["Si", 0.4738, 0.7722, 0.0065], ["Si", 0.7781, 0.4837, 0.9996], ["O", 0.8841, 0.1766, 0.7345], ["Ti", 0.1782, 0.3421, 0.7295], ["O", 0.4625, 0.9989, 0.7109], ["O", 0.1207, 0.2322, 0.7702], ["O", 0.6393, 0.2314, 0.6999], ["O", 0.3694, 0.7325, 0.7719], ["O", 0.2374, 0.0356, 0.7417], ["In", 0.9769, 0.4243, 0.6483], ["O", 0.8146, 0.725, 0.4715], ["In", 0.8626, 0.1437, 0.9051], ["O", 0.4563, 0.0402, 0.8165], ["O", 0.6353, 0.5731, 0.8114], ["O", 0.0109, 0.9007, 0.699], ["O", 0.3683, 0.8701, 0.4297], ["O", 0.2639, 0.2614, 0.9377], ["Ti", 0.166, 0.6115, 0.9098], ["O", 0.0565, 0.7538, 0.9534], ["O", 0.5643, 0.3441, 0.5996], ["O", 0.6322, 0.8234, 0.7989], ["O", 0.8189, 0.324, 0.6351], ["Ti", 0.475, 0.8533, 0.6826], ["O", 0.916, 0.3183, 0.8821], ["O", 0.0557, 0.3082, 0.603], ["In", 0.5745, 0.2006, 0.8332], ["O", 0.1193, 0.126, 0.4314], ["O", 0.239, 0.5023, 0.5254], ["Ti", 0.5337, 0.5138, 0.8546], ["O", 0.1439, 0.7518, 0.873], ["O", 0.3984, 0.2812, 0.8143], ["O", 0.7132, 0.2129, 0.4628], ["O", 0.0257, 0.4012, 0.7115], ["O", 0.0724, 0.5008, 0.4556], ["O", 0.1838, 0.9797, 0.8286], ["O", 0.9985, 0.1931, 0.9533], ["O", 0.1069, 0.5427, 0.6245], ["In", 0.8622, 0.4658, 0.9147], ["O", 0.8736, 0.5796, 0.6728], ["Ti", 0.9993, 0.9313, 0.5875], ["In", 0.9084, 0.5344, 0.737], ["O", 0.5789, 0.63, 0.8895], ["In", 0.2799, 0.1296, 0.8022], ["O", 0.8768, 0.3698, 0.4324], ["O", 0.1228, 0.0337, 0.5828], ["O", 0.8032, 0.7979, 0.6517], ["Ti", 0.6268, 0.0947, 0.4926], ["In", 0.4977, 0.7993, 0.5746], ["O", 0.397, 0.3912, 0.9853], ["O", 0.9946, 0.9403, 0.775], ["Ti", 0.2433, 0.4975, 0.4714], ["O", 0.3503, 0.0992, 0.6448], ["Ti", 0.4145, 0.2924, 0.9251], ["O", 0.4646, 0.0076, 0.9591], ["In", 0.0196, 0.3109, 0.8252], ["O", 0.5839, 0.4517, 0.6688], ["Ti", 0.3033, 0.572, 0.7673], ["O", 0.6254, 0.6094, 0.4359], ["In", 0.5591, 0.6788, 0.7651], ["O", 0.9452, 0.8651, 0.5396], ["O", 0.8791, 0.881, 0.984], ["O", 0.5485, 0.2373, 0.9608], ["Ti", 0.2894, 0.3984, 0.8405], ["O", 0.0701, 0.6786, 0.7021], ["O", 0.3613, 0.2664, 0.7238], ["O", 0.4564, 0.5247, 0.747], ["O", 0.6501, 0.3854, 0.85], ["O", 0.3498, 0.5226, 0.6215], ["O", 0.242, 0.6703, 0.4546], ["In", 0.7986, 0.8953, 0.781], ["O", 0.6362, 0.1328, 0.6252], ["Ti", 0.9653, 0.7698, 0.665], ["In", 0.2311, 0.622, 0.6639], ["O", 0.2465, 0.503, 0.7159], ["O", 0.8834, 0.3776, 0.9839], ["O", 0.2476, 0.3238, 0.4563], ["Ti", 0.5798, 0.0682, 0.9241], ["O", 0.3471, 0.8557, 0.0021], ["O", 0.7002, 0.8295, 0.4116], ["In", 0.8863, 0.2172, 0.5696], ["O", 0.5853, 0.7379, 0.7054], ["O", 0.6889, 0.1377, 0.8821], ["Ti", 0.7298, 0.135, 0.7415], ["O", 0.3322, 0.6747, 0.9135], ["In", 0.0471, 0.0821, 0.7291], ["O", 0.2058, 0.4346, 0.7881], ["In", 0.9707, 0.7978, 0.8972], ["O", 0.7358, 0.9852, 0.715], ["Ti", 0.3386, 0.1086, 0.7022], ["O", 0.8979, 0.4369, 0.797], ["O", 0.4177, 0.4923, 0.4561], ["O", 0.7057, 0.0638, 0.7931], ["Ti", 0.0424, 0.7856, 0.7474], ["O", 0.736, 0.0499, 0.9548], ["O", 0.545, 0.1247, 0.5384], ["In", 0.464, 0.1698, 0.5919], ["O", 0.5992, 0.6278, 0.6084], ["In", 0.1804, 0.1696, 0.6213], ["O", 0.8873, 0.7241, 0.7554], ["O", 0.3048, 0.2703, 0.5859], ["O", 0.4189, 0.411, 0.8851], ["In", 0.1502, 0.132, 0.9147], ["O", 0.157, 0.203, 0.6878], ["O", 0.5587, 0.8852, 0.6361], ["O", 0.0512, 0.8009, 0.6206], ["In", 0.2062, 0.4344, 0.5812], ["O", 0.5795, 0.9171, 0.8927], ["O", 0.518, 0.0375, 0.4561], ["Ti", 0.5404, 0.9127, 0.8368], ["O", 0.1454, 0.697, 0.7797], ["O", 0.1972, 0.5271, 0.9595], ["O", 0.717, 0.5, 0.7431], ["In", 0.7289, 0.9775, 0.6499], ["In", 0.5319, 0.3657, 0.7288], ["O", 0.2194, 0.0022, 0.9534], ["O", 0.7293, 0.5225, 0.9543], ["O", 0.7299, 0.9667, 0.5034], ["In", 0.6953, 0.6408, 0.6647], ["Ti", 0.5102, 0.4915, 0.6191], ["O", 0.1843, 0.2408, 0.8533], ["O", 0.9421, 0.1345, 0.8271], ["O", 0.423, 0.8056, 0.8513], ["O", 0.0061, 0.01, 0.895], ["O", 0.8834, 0.0228, 0.6139], ["Ti", 0.6655, 0.2863, 0.6457], ["O", 0.4619, 0.1622, 0.8925], ["O", 0.3372, 0.7744, 0.6703], ["O", 0.3842, 0.5412, 0.8233], ["O", 0.8907, 0.8694, 0.8431], ["Ti", 0.8627, 0.8747, 0.492], ["Ti", 0.4754, 0.7475, 0.9088], ["O", 0.1816, 0.4864, 0.8738], ["O", 0.9739, 0.6038, 0.8988], ["O", 0.9571, 0.9574, 0.4556], ["Ti", 0.0108, 0.9925, 0.834], ["In", 0.2527, 0.7967, 0.8236], ["O", 0.646, 0.2886, 0.7772], ["Ti", 0.7266, 0.4324, 0.7966], ["O", 0.5303, 0.7464, 0.9615]]}, "definitions": "The barrier for holes is the channel's valence edge less the insulator's, and that for electrons is the insulator's conduction edge less the channel's. By our own rule, the glass's valence edge passes over one filled level for every 20 anions, which in oxides usually puts it 0.2 to 0.7 eV under the highest, and with nitrogen can put it further. Its conduction edge passes over up to as many empty levels that are spread over fewer than ten atoms.", "notes_on_the_results": {"why_null": "Most of this design's stacks have no gap, so charge can cross their interfaces and pin the line-up. The mean barriers are left null, as are those of each stack with no gap."}, "run_times": ["r²SCAN and HSE06 on the channel's crystal in our DFT code (8 atoms): 26 s on 16 vCPUs (Intel Xeon).", "melt, quench and vibrations of the glass with PET-MAD, 6 runs (110 atoms): 2,303 to 4,123 s each on 4 vCPUs (AMD EPYC).", "r²SCAN relaxation of the glass in our DFT code, 6 runs (110 atoms): 194 to 642 s each on 16 vCPUs (AMD EPYC).", "levels of the glass in our DFT code, once with HSE06 and twice with dielectric-dependent PBE0, 6 runs (110 atoms): 297 to 494 s each on 16 vCPUs (AMD EPYC).", "melt and quench of the insulator on the channel with PET-MAD, 10 runs (225 atoms): 686 to 1,303 s each on 16 vCPUs (AMD EPYC, Intel Xeon).", "r²SCAN relaxation of the stack in our DFT code, 10 runs (225 atoms): 194 to 489 s each on 16 vCPUs (AMD EPYC, Intel Xeon)."]}